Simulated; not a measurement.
{"formula": "SrPtGeO6", "space_group": "P-31c", "property": "Bader charges", "method": {"name": "r²SCAN, with Bader's analysis of the density", "program": "our DFT code", "known_error": "In our tests on over 100 crystals, our DFT code's and VASP's mean charges of an element differed by 0.01 e in the median, and by about 0.3 e at most, in perchlorates, where our DFT code's match a calculation with all the electrons."}, "notes": ["A Bader charge is not an oxidation state: in a salt it's usually smaller, and in an alloy it also counts how the atoms share the space.", "Our own script averages the atoms' charges, and gives any maximum of the density on a bond between two like atoms of a non-metal or metalloid to those atoms.", "The values leave out spin–orbit coupling.", "The remaining notes are on the crystal's structure and ground state.", "With spin–orbit coupling a gap in r²SCAN is usually too narrow, so it needn't be nearer the real one than the gap without.", "The magnetic orders were compared without spin–orbit coupling, which is strong on Pt, and can change which is lowest.", "r²SCAN can choose the wrong magnetic order, or give one to a crystal that really has none."], "caution": "The crystal's structure or ground state is in some doubt; see the notes after the results.", "values": {"mean_charges_e": {"Sr": 1.71, "Pt": 1.95, "Ge": 2.51, "O": -1.03}, "mean_basin_volumes_Å3": {"Sr": 17.7, "Pt": 11.6, "Ge": 6.1, "O": 14.4}}, "structure": {"cell": {"a": 5.089, "c": 10.868}, "sites": [["Sr", "2b", 0, 0, 0], ["Pt", "2c", "1/3", "2/3", 0.25], ["Ge", "2d", "2/3", "1/3", 0.25], ["O", "12i", 0.0082, 0.3753, 0.6532]], "relaxed_in": "r²SCAN", "starting_structure": "a calculated one from the Alexandria database"}, "ground_state": {"method": "r²SCAN", "program": "our DFT code", "energy_above_hull_meV_per_atom": 89, "magnetic_order": "antiferromagnetic"}, "notes_on_the_results": {"notes": ["The remaining notes are on the crystal's structure and ground state.", "Without a U, the gap in r²SCAN of a compound with moments on an open d shell can be several times too narrow.", "By the formula's charges, its Pt has four 5d electrons, and in an octahedron spin–orbit coupling usually leaves such an ion with no moment (J = 0). So the real crystal may well have no moments on Pt, and no order of them. In our tests K₂OsBr₆ and Ba₂YIrO₆ kept their moments even with the coupling, though both are really non-magnetic (Warzanowski et al., doi:10.1103/PhysRevB.108.125120, 2023; and Hammerath et al., arXiv:1707.06027, 2017)."]}, "run_times": {"this_property": ["Our DFT code, r²SCAN single point with Bader charges (18 atoms, 256 k-points, spin-polarised): 30 s on 16 vCPUs (AMD EPYC)."]}}